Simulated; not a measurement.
{"formula": "Li3Zn2SbO6", "space_group": "C2/m", "property": "lattice thermal conductivity", "of": {"temperature_K": 600}, "method": {"name": "the phonons' Boltzmann equation with three-phonon, four-phonon and isotope scattering, and wave-like tunnelling between branches, on forces from r²SCAN", "program": "The DFT code, phono3py 4.13 and FourPhonon 1.3, with our own scripts for the force constants", "known_error": "In our tests near 300 K, some in PBEsol, crystals that were too anharmonic for this method or had imaginary modes came out at 0.3 to 4 times the measured value."}, "notes": ["The crystal is taken as perfectly ordered, and any mixing of its elements on one kind of site, as in a solid solution, would usually lower the conductivity, and greatly if their masses differ widely.", "An element's sites are numbered in the order in which the structure lists them.", "Wavevectors q are in the reciprocal axes of the conventional cell.", "The values leave out spin–orbit coupling.", "The remaining notes are on the crystal's structure and ground state.", "The gap in r²SCAN is typically 20 to 30% too narrow, by our tests."], "caution": "Some of these results are doubtful; see the notes after them.", "structure": {"cell": {"a": 5.246, "b": 9.035, "c": 5.181, "beta": 110.21}, "sites": [["Li", "2a", 0, 0, 0], ["Li", "4g", 0, 0.329, 0], ["Zn", "4h", 0, 0.1664, 0.5], ["Sb", "2d", 0, 0.5, 0.5], ["O", "4i", 0.263, 0, 0.7284], ["O", "8j", 0.235, 0.3425, 0.7356]], "relaxed_in": "r²SCAN", "starting_structure": "a calculated one from the Materials Project"}, "values": {"conductivity_W_per_m_K": null}, "ground_state": {"method": "r²SCAN", "program": "dft", "energy_above_hull_meV_per_atom": 13, "magnetic_order": "none"}, "notes_on_the_results": {"notes": ["The conductivity isn't settled, since at 600 K the calculated widths of its phonons are on average 27.9% of their frequencies, counting none as over 100%, and we trust this perturbation theory only up to 8%. Without four-phonon scattering, whose calculated rates are unsure once they are so high, the mean width would be 10.8%. The fitted force constants give no imaginary phonon.", "The solution itself came to 1.48 W/(m K), as a mean over directions. That and the figures below may be far off, and count as no values. In our tests, crystals that were too anharmonic mostly came out at 0.4 to 0.9 times their measured conductivities, but CuI at 4 times. The force constants were fitted to the forces in 118 randomly displaced supercells, with Born charges found by perturbation theory with r²SCAN.", "By direction, the solution came to 1.58 W/(m K) along a, 1.58 along b and 1.32 along c, and its principal values are 1.27, 1.58 and 1.58. The lowest lies 5° from the normal to a and b.", "The heat capacity is 4.04 MJ/(m³ K). In displacements as large as classical thermal motion's, the cubic forces are 24% of the harmonic ones. The strongest bonds set that figure, which says little of a loosely held atom. Over all the modes, most of which carry little heat, the phonons' widths are on average 27.9% of their frequencies, and would be 10.8% without four-phonon scattering. Four-phonon collisions make 42% of the scattering of those that carry the heat.", "Half of the heat is carried by phonons below 66 cm⁻¹, and nine tenths below 547, in a spectrum that reaches 679. Half is carried by free paths of over 2.9 nm, in modes that hold 0.37% of the heat capacity. Half is carried by phonons that are faster than 3.6 km/s, and half by those that live longer than 0.77 ps. These medians follow whichever modes still carry the heat, so more scattering can raise them.", "By frequency, in steps of 100 cm⁻¹ from zero, the shares of the heat are 61, 15, 5, 3, 4 and 8%, with 4% above 600. By branch, counted from the lowest at each wavevector, the first 6 carry 11, 38, 15, 2, 5 and 1%, and the other 30 together 27%.", "These are the 8 modes with the largest shares of the heat on this mesh of 810 wavevectors, each with its number of equivalent wavevectors, its frequency, speed and lifetime, and their joint share: branch 2 at q = (0, 1/5, 0), ×2, 31 cm⁻¹, 4.2 km/s, 15 ps, 6.4%; branch 2 at q = (0, 1/5, 1/9), ×4, 43 cm⁻¹, 4.2 km/s, 6.8 ps, 5.1%; branch 2 at q = (1/9, 0, −1/9), ×2, 35 cm⁻¹, 4.0 km/s, 13 ps, 5.0%; branch 3 at q = (0, 1/5, 0), ×2, 52 cm⁻¹, 6.9 km/s, 4.1 ps, 4.9%; branch 3 at q = (0, 0, 1/9), ×2, 45 cm⁻¹, 5.7 km/s, 4.5 ps, 3.5%; branch 2 at q = (1/9, 1/5, 0), ×4, 44 cm⁻¹, 4.1 km/s, 3.6 ps, 2.5%; branch 3 at q = (0, 1/5, 1/9), ×4, 60 cm⁻¹, 6.0 km/s, 1.1 ps, 1.6%; branch 2 at q = (1/9, 1/5, −2/9), ×4, 65 cm⁻¹, 3.9 km/s, 3.1 ps, 1.6%. The modes nearest Γ also stand for the longer waves that the mesh misses, so their shares, and those of the lowest frequencies, depend on the mesh. The four-phonon rates are sampled at random, so the lifetime and share of a mode that is scattered mostly that way can be far off.", "It would be 63% higher without four-phonon scattering, the same with one isotope of each element, and the same by relaxation times. Tunnelling between modes gives 55% of it, or 0.81 W/(m K), which is left out of the shares of the heat above. Our own correction for the longest sound waves, which phono3py's mesh samples poorly, gives 7% of the conductivity. In grains of 100 nm, whose walls scatter every phonon, it is 1.40 W/(m K), or 95% as much. That includes 0.81 W/(m K) of tunnelling, which was calculated again with the walls' scattering added to the modes' widths. Of the heat in those grains, tunnelling aside, half is carried below 77 cm⁻¹ and nine tenths below 555, and the lowest three branches carry 60%. With tunnelling, the conductivity within such a grain is 1.52 W/(m K) along a, 1.47 along b and 1.25 along c. Tunnelling isn't calculated again for the mean values without four-phonon scattering and with one isotope of each element, but is held at 0.81 W/(m K).", "By the fitted force constants, the lowest optical mode at Γ is 99 cm⁻¹, with 37% of its kinetic energy on Zn, 29% on Li (29% on Li1) and 29% on Sb; and the lowest mode of the waves that double the cell, at q = (0, 0, 1/2), is 65 cm⁻¹, moving the atoms mostly along b, with 41% of its kinetic energy on Zn, 36% on Sb and 22% on O (14% on O2). A mode can be low because its atoms are heavy, so these shares needn't show which atom is held most loosely.", "At 600 K its phonons are strongly damped. Heat then also shifts their frequencies, which is left out, and can change the value by a third or more.", "A separate calculation of its harmonic spectrum, by frozen waves, found no imaginary mode at its own wavevectors."]}, "run_times": {"this_property": ["Drawing of randomly displaced supercells: 1 s on 4 vCPUs (AMD EPYC).", "r²SCAN single point, 34 runs: from 6 s (60 atoms, 2×2×2 k-mesh) to 11 s (60 atoms, 16 k-points) on 16 vCPUs (AMD EPYC), summing to 4.7 min.", "r²SCAN single point, 88 runs: from 5 s (36 atoms, 2×2×2 k-mesh) to 21 s (48 atoms, 12 k-points) on 4 vCPUs (AMD EPYC), summing to 19 min.", "r²SCAN DFPT permittivity and Born charges with their ground state (12 atoms, 100 k-points, further k-points of its own for the field's response): 10 s on 16 vCPUs (AMD EPYC).", "phono3py and FourPhonon, phonon Boltzmann transport with three-phonon scattering and randomly sampled four-phonon processes, after a fit of force constants to given forces (12 atoms, 810 three-phonon q-points): 7.4 min on 16 vCPUs (AMD EPYC).", "Together these used 4.5 vCPU-hours."]}}